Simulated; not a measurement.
{"formula": "Sr6Al7O16F", "space_group": "I-42d", "property": "point defect", "of": {"defect": "F vacancy"}, "method": {"name": "HSE06 supercell at one k-point, with the atoms held where r²SCAN left them after a search in PBEsol, and corrected for its size", "program": "VASP 6.6.1, with our DFT code for the band gap and the permittivities, and pydefect 0.10.1 for the correction", "known_error": "Seven anion vacancies' levels were 0.5 eV from measured ones on average."}, "notes": ["Charges from +1 to −1 were calculated, in a supercell of 60 atoms whose images lie 10.7 Å apart. There, at one mean-value k-point, away from Γ, VASP relaxed six defect structures with PBEsol, and then, with r²SCAN, the best at each charge that the defect held. A relaxation stops, often at its first step in the second functional, once it is predicted to gain under 4 meV more in the first or 8 meV in the second, and that gain is counted. One that runs out of steps may have up to 50 meV left. The size correction (after Kumagai and Oba) uses a static permittivity of 9.0 to 9.4 by axis.", "The remaining notes are on the crystal's structure and ground state.", "The gap in r²SCAN is typically 20 to 30% too narrow, by our tests."], "caution": "Some of these results are doubtful; see the notes after them.", "structure": {"cell": {"a": 12.376, "c": 12.187}, "sites": [["Sr", "8c", 0, 0, 0.2993], ["Sr", "8d", 0.1057, 0.25, 0.125], ["Sr", "8d", 0.6403, 0.25, 0.125], ["Al", "4a", 0, 0, 0], ["Al", "8d", 0.3731, 0.25, 0.125], ["Al", "16e", 0.0163, 0.7301, 0.392], ["O", "16e", 0.0378, 0.2021, 0.7262], ["O", "16e", 0.048, 0.6021, 0.3373], ["O", "16e", 0.0669, 0.1907, 0.3119], ["O", "16e", 0.1474, 0.7153, 0.8309], ["F", "4b", 0, 0, 0.5]], "relaxed_in": "r²SCAN", "starting_structure": "a guess, made by putting other elements into another crystal's structure, and relaxing or resizing it with learned potentials"}, "values": {"host_band_gap_eV": 5.26, "stable_charges": [1, 0], "further_charges_may_be_stable": true, "transition_levels": [{"charges": "+1/0", "above_valence_band_eV": null, "below_conduction_band_eV": null}]}, "ground_state": {"method": "r²SCAN", "program": "our DFT code", "energy_above_hull_meV_per_atom": 1, "magnetic_order": "none"}, "notes_on_the_results": {"notes": ["VASP then ran HSE06 on two of the defect's structures and on the perfect cell, with the atoms held. Those are the states that were stable in r²SCAN or might become so, and the hybrid hasn't tested any other charge. The valence-band top is the perfect cell's highest level, moved by r²SCAN's step from its k-point to the true top, and the gap of 5.3 eV is HSE06's by our DFT code.", "A carrier is widely spread in the hybrid. In so small a cell its exchange with itself and the size correction then make its level too deep, so that isn't settled.", "As the Fermi level rises through the gap, the defect's charge goes from +1 to 0. (+1/0) isn't settled, and came out 5.15 eV above the valence-band top and 0.11 eV below the conduction-band bottom. No negative state was found to be stable in the gap.", "Counting from the valence-band top, the study from r²SCAN's energies, in the same gap, has (+1/0) shallow, about 0.088 eV from the conduction-band bottom by a hydrogen-like model.", "At a charge of +1, its 2 nearest Sr (at first 2.45 Å away) move about 0.35 Å outwards. At a charge of 0, with one unpaired electron, its 2 nearest Sr (at first 2.45 Å away) move about 0.35 Å outwards.", "At a charge of 0 a carrier has a wide orbital, which in so small a cell gains up to 0.14 eV too much by exchange with itself, so it may be bound that much less.", "The study in r²SCAN has these doubts, which the hybrid hasn't tested. With the Fermi level at the valence-band top, O on F's site and a distant vacancy of O together cost 0.6 eV less, so there this vacancy may turn into such a pair.", "HSE06 often makes so wide a gap too narrow, by a few tenths of an eV or, in the widest, by over 2 eV, so levels may lie further from one edge or both than is given, and one just inside the true gap may be missed."]}, "run_times": {"this_property": ["Our DFT code, r²SCAN single point (60 atoms, 16 k-points): 46 s on 4 vCPUs (Intel Xeon).", "Our DFT code, HSE06 single point (60 atoms, 2×2×2 k-mesh): 3.4 min on 32 vCPUs (Intel Xeon).", "Our DFT code, r²SCAN single point with band energies (60 atoms, 3×3×3 k-mesh, bands at 4 k-points): 20 s on 16 vCPUs (Intel Xeon).", "Our DFT code, r²SCAN DFPT Γ-point phonons, permittivity and Born charges with their ground state (60 atoms, 16 k-points, further k-points of its own for the field's response): 4.0 min on 16 vCPUs (Intel Xeon).", "pydefect, finite-size charge corrections, 7 runs: 3 to 4 s each on 4 vCPUs (AMD EPYC), summing to 22 s.", "Its runs, timed or not, include those on the perfect crystal, and the semilocal search for the defect's structures."]}}